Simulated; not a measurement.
{"formula": "Pb3TiO6", "space_group": "Cmc2_1", "property": "band gap", "method": {"name": "HSE06, without phonons or spin–orbit coupling, but for the values that name the coupling", "program": "dft", "known_error": "In our tests on 150 semiconductors to which it gave 1 to 4 eV, HSE06 missed the measured gap by 0.3 eV on average, and was up to about 1 eV too narrow in ionic ones."}, "notes": ["HSE06's band edges were sought on its k-mesh, at points where the ground state's bands lie at or near their edges, and where its own levels pointed to a narrower gap. So a place that symmetry doesn't fix is usually taken from those bands, and is only rough.", "The change that spin–orbit coupling makes to the gap is from HSE06 made self-consistent with it.", "Coordinates of k are in the reciprocal axes of the conventional cell."], "structure": {"cell": {"a": 9.422, "b": 12.106, "c": 5.428}, "sites": [["Pb", "4a", 0, 0.092, 0], ["Pb", "8b", 0.1904, 0.3976, 0.0466], ["Ti", "4a", 0, 0.2729, 0.5668], ["O", "4a", 0, 0.234, 0.2396], ["O", "4a", 0, 0.4166, 0.5878], ["O", "8b", 0.1464, 0.0172, 0.2752], ["O", "8b", 0.1466, 0.2148, 0.7567]], "relaxed_in": "r²SCAN", "starting_structure": "a calculated one from the Alexandria database"}, "values": {"band_gap_eV": 1.97, "gap_type": "indirect", "valence_top_at": "near k = (0, 0, 0.14)", "conduction_bottom_at": "zone-boundary point k = (0, 1, 0)", "least_direct_gap_eV": 2.15, "least_direct_gap_at": "near k = (0, 0.56, 0)", "band_gap_with_spin_orbit_eV": 1.93, "least_direct_gap_with_spin_orbit_eV": 2.11}, "ground_state": {"method": "r²SCAN", "program": "dft", "energy_above_hull_meV_per_atom": 105, "band_gap_eV": 1.37, "band_gap_with_spin_orbit_eV": 1.34, "magnetic_order": "none"}, "run_times": {"this_property": ["HSE06 single point with band energies, 2 runs (20 atoms): 46 s (3×3×3 k-mesh, bands at 4 k-points) and 82 s (54 k-points, bands at 7 k-points) on 16 vCPUs (AMD EPYC).", "HSE06+SOC single point with band energies (20 atoms, 3×3×3 k-mesh, bands at 4 k-points): 5.5 min on 16 vCPUs (AMD EPYC).", "Together these used 2.0 vCPU-hours."]}}